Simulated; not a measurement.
{"formula": "VPS4", "space_group": "C2/m", "property": "Bader charges", "method": {"name": "r²SCAN+rVV10, with Bader's analysis of the density", "program": "our DFT code", "known_error": "In our tests on over 100 crystals, our DFT code's and VASP's mean charges of an element differed by 0.01 e in the median, and by about 0.3 e at most, in perchlorates, where our DFT code's match a calculation with all the electrons."}, "notes": ["Sites are numbered by element in the order of the structure's list, and are given only where an element's atoms differ by 0.05 e or more.", "A Bader charge is not an oxidation state: in a salt it's usually smaller, and in an alloy it also counts how the atoms share the space.", "Our own script averages the atoms' charges, and gives any maximum of the density on a bond between two like atoms of a non-metal or metalloid to those atoms.", "The remaining notes are on the crystal's structure and ground state.", "Without a U, the gap in r²SCAN+rVV10 of a compound with moments on an open d shell can be several times too narrow.", "r²SCAN+rVV10 can choose the wrong magnetic order, or give one to a crystal that really has none."], "values": {"mean_charges_e": {"V": 1.54, "P": 1.48, "S": -0.75}, "charges_of_unlike_sites_e": {"S1": -0.8, "S2": -0.76, "S3": -0.73}, "mean_basin_volumes_Å3": {"V": 9.8, "P": 10.4, "S": 25.8}}, "structure": {"cell": {"a": 10.899, "b": 7.277, "c": 6.225, "beta": 91.45}, "sites": [["V", "4g", 0, 0.247, 0], ["P", "4i", 0.3013, 0, 0.1685], ["S", "4i", 0.1098, 0, 0.1981], ["S", "4i", 0.3671, 0, 0.8604], ["S", "8j", 0.1313, 0.2646, 0.699]], "relaxed_in": "r²SCAN+rVV10", "starting_structure": "a calculated one from the Open Quantum Materials Database"}, "ground_state": {"method": "r²SCAN+rVV10", "program": "our DFT code", "energy_above_hull_meV_per_atom": 0, "magnetic_order": "antiferromagnetic"}, "run_times": {"this_property": ["Our DFT code, r²SCAN+rVV10 single point with Bader charges (24 atoms, 75 k-points, spin-polarised): 56 s on 16 vCPUs (AMD EPYC)."]}}